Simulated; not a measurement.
{"formula": "Mg3HfZn4", "space_group": "I4/mmm", "property": "optical response and colour of a metal", "method": {"name": "r²SCAN", "program": "dft", "known_error": "In our tests on 21 metals, its reflectance near 633 nm missed the measured one by 4 percentage points in the median, but by 19 to 28 in copper, TiN and AuAl₂, and in an earlier test by 38 in VN."}, "notes": ["The spectrum is that of independent particles, without local fields or spin–orbit coupling. The free electrons' damping isn't calculated, but taken as 0.1 eV. The transitions between bands are smeared by 0.1 eV, and their lifetimes, which would smooth peaks and dips, are left out.", "A reflectance is a flat surface's at normal incidence, and the colour is that of its mirror reflection in daylight. They and ε are means over polarisations. The film is free-standing and has that mean ε, and the sunlight is AM1.5G. The sphere is far smaller than the wavelength, and a value for a range is a mean over photon energy. The dip is the lowest clear local minimum from 390 to 750 nm, and its place is only rough.", "The lowest plasmon is taken as the first energy at which ε₁ rises through zero with an ε₂ under 2, or under 5 if that zero is sharp. The strongest peak of energy loss can lie far higher. Over 8 eV ε₁ often grazes zero, so the plasmon can be many eV wide, and another zero could have counted. Its energy hasn't been tested against measurement."], "structure": {"cell": {"a": 4.434, "c": 14.078}, "sites": [["Mg", "2a", 0, 0, 0], ["Mg", "4e", 0, 0, 0.2572], ["Hf", "2b", 0, 0, 0.5], ["Zn", "8g", 0, 0.5, 0.1242]], "relaxed_in": "r²SCAN", "starting_structure": "a calculated one from the Alexandria database"}, "values": {"unscreened_plasma_energy_of_free_electrons_eV": 4.65, "polarisation_of_plasmon_and_onset": "none, as they are those of the mean ε", "lowest_plasmon_eV": 12.9, "interband_onset_eV": null, "reflectance_percent": {"450 nm": 57, "550 nm": 60, "633 nm": 62, "650 nm": 63}, "permittivity_at_633_nm": {"ε1": -6.7, "ε2": 24}, "dip_in_reflectance": {"wavelength_nm": 480, "reflectance_percent": 56}, "interband_ε2": {"0.5 eV": 60, "0.75 eV": 46, "1 eV": 43, "1.25 eV": 32, "1.5 eV": 33, "2 eV": 22, "3 eV": 20, "5 eV": 4.6}, "plasmonic_quality_−ε1/ε2_at_633_nm": 0.28, "colour_CIELAB": {"L*": 81, "a*": 0, "b*": 2, "C*": 2}, "sunlight_absorbed_by_an_opaque_piece_percent": 37, "daylight_through_a_10_nm_film_percent": 20, "width_of_hyperbolic_range_eV": 0.0, "absorption_of_a_small_sphere_in_water_um2_per_um3": {"400 to 700 nm": 12, "700 to 1350 nm": 4.0}, "mean_interband_ε2_from_800_to_2500_nm": 42}, "ground_state": {"method": "r²SCAN", "program": "dft", "energy_above_hull_meV_per_atom": 60, "magnetic_order": "none"}, "notes_on_the_results": {"notes": ["The free electrons' plasma energy is 4.65 eV (4.6 across c and 4.7 along c). The mean ε₁ first rises through zero at 1.31 eV, but with an ε₂ of 34 that is too damped to count as a plasmon. The lowest zero that is sharp, or has little loss, is the plasmon at 12.90 eV.", "Up to 8 eV, the mean ε₂ of the transitions between bands has a local peak of 61 at 0.5 eV. It is already over 1 at 0.3 eV, the lowest energy that is looked at, so no onset is given. A clear window, in which it stays under 1 just above the plasmon, is looked for only where the plasmon lies under 5 eV.", "At 633 nm, by axis, ε is −3.1 + 23i across c and −14 + 25i along c. Depending on the polarisation, it reflects 58% across c and 69% along c, a contrast of 11 points.", "The absorption of a small sphere of it in water has no strong, clear peak between 0.5 and 5 eV, but rises to 68 μm² per μm³ by 5 eV. The sphere's plasmon needs ε₁ near −3.5 and a small ε₂.", "From 1.05 eV to 1.68 eV, ε₁ is negative for one polarisation and positive for another, and that is the widest of several such stretches. But to count as hyperbolic it has to be larger in size than ε₂ in both, and no such range is 0.05 eV wide. Within that stretch it comes nearest at 1.32 eV, where ε is 7.4 + 32i across c and −14 + 38i along c."]}, "run_times": {"this_property": ["r²SCAN single point with independent-particle optics (8 atoms, 400 k-points, 200-point k-mesh for the optics, 101 bands, k·p interpolation between the k-points): 52 s on 4 vCPUs (AMD EPYC)."]}}